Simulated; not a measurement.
{"formula": "YBiO3", "space_group": "R3c", "property": "point defect", "of": {"defect": "Pb on Bi's site"}, "method": {"name": "r²SCAN supercell at one k-point, searched from several starting structures in PBEsol, relaxed in VASP, given its energies by single points in our DFT code, corrected for its size, and set against HSE06's band edges", "program": "VASP 6.6.1 for the supercells' structures, with our DFT code for their energies, our DFT code for the band edges and the permittivity, and pydefect 0.10.1 for the correction", "known_error": "Twenty-four acceptors' levels were 0.26 eV from measured ones on average, and mostly too deep; formation energies were 0.5 eV off for Schottky and Frenkel pairs, nearly all in halides, and a like calculation of neutral oxygen vacancies was 0.8 eV off. All those tests but the oxygen vacancies' had VASP's energies for the supercells, and not our DFT code's. The cells weren't relaxed again in our DFT code, which would usually change the energies only slightly."}, "notes": ["Charges from +1 to −1 were calculated, in a supercell of 60 atoms whose images lie 10.5 Å apart. There, at one mean-value k-point, away from Γ, VASP relaxed nine defect structures with PBEsol, and then, with r²SCAN, the best at each charge that the defect held. A relaxation stops, often at its first step in the second functional, once it is predicted to gain under 4 meV more in the first or 8 meV in the second, and that gain is counted. One that runs out of steps may have up to 50 meV left. The size correction (after Kumagai and Oba) uses a static permittivity of 21 to 26 by axis.", "Spin–orbit coupling is left out, and could move a level in the 6p shell of Pb by half an eV or more, though hardly one in its 6s shell.", "Only the nearest neighbours are listed, so longer bonds may be left out. In such a compound of Bi, HSE06's gap may be too wide as well as too narrow, and the levels' depths err with it. The edges' error also passes into the formation energies of charged states, and of those with a shallow or localised carrier.", "The remaining notes are on the crystal's structure and ground state.", "With spin–orbit coupling a gap in r²SCAN is usually too narrow, so it needn't be nearer the real one than the gap without."], "caution": "Some of these results are doubtful; see the notes after them.", "structure": {"cell": {"a": 6.055, "c": 15.025}, "sites": [["Y", "6a", 0, 0, 0], ["Bi", "6a", 0, 0, 0.2119], ["O", "18b", 0.0464, 0.2907, 0.1118]], "relaxed_in": "r²SCAN", "starting_structure": "a calculated one from the Materials Project"}, "values": {"host_band_gap_eV": 4.3, "stable_charges": [-1], "further_charges_may_be_stable": true, "transition_levels": [], "formation_energy_with_fermi_level_at_valence_band_top_eV": {"-1": 1.91}, "formation_energy_with_fermi_level_in_mid_gap_eV": -0.24, "growth_for_these_energies": {"favours_the_defect": "most", "chemical_potentials_from_elements_at_0_K_eV": {"Pb": -1.4, "Bi": -1.66}, "in_equilibrium_with": ["the phases into which the crystal would decompose, in its place", "O₂ gas at 1000 K and 1 bar", "solid Y₂O₃ from the Materials Project", "solid Y₃Bi₅O₁₂ (structure by analogy)", "solid PbO from the Materials Project"]}}, "ground_state": {"method": "r²SCAN", "program": "our DFT code", "energy_above_hull_meV_per_atom": 65, "magnetic_order": "none"}, "notes_on_the_results": {"notes": ["Aligned by the mean electrostatic potential, HSE06's valence-band top lies 0.55 eV below r²SCAN's, and its conduction-band bottom 0.18 eV above r²SCAN's, whose gap is 3.57 eV with the supercell's settings. These values leave out spin–orbit coupling, which narrows the ground state's gap by 0.46 eV. Unless it is said below, a deep level stays put while those edges move, so its depth changes by that edge's shift.", "The formation energies and levels are from single points in our DFT code with r²SCAN, at the same k-point, on the structures that VASP relaxed: the perfect cell's and the defect's at charges of +1, 0 and −1, and also as the trapped hole distorts it. The elements' energies are our DFT code's too, as the chemical potentials are. The structures, the spins, the orbitals that decide which states count and the relaxation that follows a capture are VASP's. So are r²SCAN's own gap and band edges above.", "At a charge of −1, it has 6 O at 2.47 to 2.65 Å, where Bi had 6 O at 2.22 to 2.64 Å. At a charge of +1, it has 6 O at 2.26 to 2.28 Å, where Bi had 6 O at 2.22 to 2.64 Å.", "These energies put the crystal 65 meV per atom above its competing phases of other formulas, so it is taken as level with them, which narrows the chemical potentials' range or fixes them.", "The following capture's numbers are only for information, and aren't settled, since the energy of one of its two charges isn't. At a charge of 0 the defect can capture an electron from the conduction-band bottom, which frees 3.32 eV. The atoms then move, by 2.5 amu^½ Å in mass-weighted distance, and give 0.93 eV to phonons, so the emission peaks at 2.39 eV. Of that relaxation, 0.32 eV is the correction for the cell's size, mostly for the ions' polarisation beyond it. The motion and its forces are only those within the cell. By the forces that set off that motion, the phonons' mean energy is 51 meV, and so the Huang–Rhys factor is 18. That makes the band 0.51 eV wide at half its height in the cold, and 0.59 eV at 300 K. The two states' parabolas cross 1.5 eV up, which is the classical barrier to capture without light. Any error in HSE06's gap passes into these energies. This capture is at the level (0/−1), 0.98 eV above the valence-band top and 3.32 eV below the conduction-band bottom. That isn't among the levels above, since the state at a charge of 0 misses being stable by 0.25 eV where it comes nearest. In that state, with one unpaired electron and 67% of the atoms' spin on one Pb and three O, it has 6 O at 2.36 to 2.51 Å, where Bi had 6 O at 2.22 to 2.64 Å.", "At a charge of +1, but for the move of the valence-band top to HSE06's, holes are bound hardly more deeply than in the perfect crystal, if at all, and may lie on the host. So that charge isn't counted. Whether a charge more positive than −1 is stable isn't known, since that turns on an energy that this method can't give.", "These numbers aren't settled, and are only for information. With the Fermi level at the valence-band top, the formation energy came out at −0.56 eV at a charge of +1 and 0.93 eV at 0. Counted from the valence-band top, the runs put the level (+1/−1) at 1.24 eV.", "O₂ is taken as no richer than at 1000 K and 1 bar, and all else is at 0 K. With the Fermi level less than 2.39 eV below the conduction-band bottom its energy is below zero, so it would form until it had pushed the Fermi level back. No growth is in equilibrium with so unstable a crystal. Its own atoms' chemical potentials are on average 0.07 eV higher than those that are used, and one element's may be many times that, which would shift the formation energies, but not the levels.", "The remaining notes are on the crystal's structure and ground state.", "Another structure of this formula, one built by analogy in space group C2/c, lies 14 meV per atom below the crystal.", "Without spin–orbit coupling, a wide gap in r²SCAN of an oxide of Bi is typically within about 10% of the measured edge of absorption."]}, "run_times": {"this_property": ["Our DFT code, r²SCAN single point, 6 runs: from 9 s (10 atoms, 4×4×4 k-mesh) to 34 s (60 atoms, 1 k-point, spin-polarised) on 4 vCPUs (Intel Xeon), summing to 2.0 min.", "Our DFT code, HSE06 single point with band energies (10 atoms, 3×3×3 k-mesh, bands at 4 k-points): 24 s on 16 vCPUs (AMD EPYC).", "Our DFT code, r²SCAN single point with band energies (10 atoms, 5×5×5 k-mesh, bands at 4 k-points): 8 s on 4 vCPUs (AMD EPYC).", "Our DFT code, r²SCAN DFPT Γ-point phonons, permittivity and Born charges with their ground state (10 atoms, 4×4×4 k-mesh, further k-points of its own for the field's response): 20 s on 16 vCPUs (AMD EPYC).", "pydefect, finite-size charge corrections, 19 runs: 2 to 4 s each on 4 vCPUs (AMD EPYC), summing to 57 s.", "Our DFT code, r²SCAN single point with band energies (10 atoms, 5×5×5 k-mesh, bands at 16 k-points): 11 s on 4 vCPUs (Intel Xeon).", "Its runs, timed or not, include those on the perfect crystal, and any on an element, but not those behind its hull of competing phases."]}}